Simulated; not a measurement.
{"formula": "Cs2CoPd2S4", "space_group": "Fmmm", "property": "magnetic ordering temperature, exchange couplings and magnons", "method": {"name": "r²SCAN+rVV10 fit to collinear orders' energies, with a classical Monte Carlo", "program": "The DFT code and UppASD 6.0.2", "known_error": "On insulators in our tests, it came within a quarter of the measured ordering temperature for 8 of 17, and was mostly too high."}, "notes": ["These values belong to the calculated collinear order, which may well not be the real one, and another order would have others.", "The couplings are from the energies of collinear orders, with the relaxed crystal held. 14 runs were made, in cells of up to 36 atoms. The k-meshes have 24 to 60 points. The order's distortion, which is averaged out of the structure, is left out of these runs too. It lowers the calculated order, so the model can understate that order's stability and its ordering temperature.", "The Curie–Weiss temperature is much rougher than an ordering temperature, and can have the wrong sign where couplings compete.", "With the same couplings, quantum spins S would have mean-field and Curie–Weiss temperatures (S + 1)/S times as large as these classical ones.", "The remaining notes are on the crystal's structure and ground state.", "r²SCAN's large moments can open a gap in a chalcogenide or pnictide of Fe, Co or Ni that is really a metal, as FeSe is, though a real gap may also be over twice as wide.", "r²SCAN+rVV10 can choose the wrong magnetic order, or give one to a crystal that really has none."], "caution": "Some of these results are doubtful; see the notes after them.", "values": {"neel_temperature_K": null}, "structure": {"cell": {"a": 6.29, "b": 10.192, "c": 14.27}, "sites": [["Cs", "8i", 0, 0, 0.3366], ["Co", "4a", 0, 0, 0], ["Pd", "8e", 0.25, 0.25, 0], ["S", "16m", 0, 0.1607, 0.1052]], "relaxed_in": "r²SCAN+rVV10", "starting_structure": "a calculated one, made by putting other elements into a structure from the Materials Project or the Crystallography Open Database and relaxing it with the learned potential PET-OMat"}, "ground_state": {"method": "r²SCAN+rVV10", "program": "dft", "energy_above_hull_meV_per_atom": 19, "magnetic_order": "antiferromagnetic"}, "notes_on_the_results": {"notes": ["The fit is too poor for any of the figures below to be given as a value. Such a misfit comes from couplings of more than two spins, from orbitals that are filled differently in different orders, or from longer couplings than could be fitted.", "They are fitted to E = −Σ J e·e over pairs of unit vectors, so a positive J favours parallel spins. There are 4 couplings, out to 8.8 Å, which take in those of longer bonds. Of the couplings, 3 are too small to tell from none, and taken as none. The fit misses the energies by 0.38 meV per spin, where those energies span 3.6 meV per spin. The spins are Co 1.0 μB, by the orders' net moments.", "The chief couplings in meV, each with the first atom's number of such neighbours and how their spins lie: Co–Co −0.79 (4 at 5.99 Å, 75% opposed).", "All of one atom's couplings add up to: Co +1.57 meV. In such a sum each counts as positive where it favours this order. In the model, parallel spins lie 2.4 meV per spin above this order, with the structure held.", "Cooled in UppASD, the model ends in a spiral or canted state, 0.79 meV per spin below this order. That gain is 50.0% of the cooled state's energy. In that state the Co–Co pairs at 5.99 Å that are parallel in this order have a mean cosine of −1.00.", "In a classical Monte Carlo (UppASD) the cooled state orders at 5.1 K, against 12 K in mean field. That state isn't the collinear order that was calculated. In one direction its order has next to no stiffness, since its layers or chains are hardly coupled or since couplings cancel, and a lone layer or chain of such spins never quite orders. So the Monte Carlo's figure is only an estimate: the temperature at which the order spreads across the finite sample that was simulated, or across one of its layers. Whether and where the real crystal orders would depend on its anisotropy and on quantum fluctuations, which are left out. The Curie–Weiss temperature is −12 K for these classical spins.", "The remaining notes are on the crystal's structure and ground state.", "In its magnetic order, a distortion strains the crystal by up to 1.1% and shifts atoms by up to 0.02 Å, which is averaged out in the structure that is given."]}, "run_times": {"this_property": ["r²SCAN+rVV10 single point, 14 runs (spin-polarised): from 7 s (18 atoms, 42 k-points) to 79 s (36 atoms, 24 k-points) on 16 vCPUs, summing to 5.8 min.", "UppASD, classical Heisenberg Monte Carlo temperature scan with the model's ground state (4 spins and 8 couplings per cell, supercells of some thousands of spins): 89 s on 16 vCPUs (AMD EPYC).", "Together these used 2.0 vCPU-hours."]}}